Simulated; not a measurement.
{"material": "amorphous SiO₂/largely crystalline HfO₂ with an oxide layer of 75% V and 25% Ta", "family": "dipole layers between amorphous silica and largely crystalline hafnia", "design": {"dopant": "Ta", "codopant": "V", "share": 75}, "added_cations_1e14_per_cm2": {"Ta": 1.81, "V": 5.44}, "method": "Learned potentials made this structure. NEP89 quenched the two films, and PET-MAD relaxed them, and then, with every mass set to 25 u, melted the middle of the stack at 5000 K, held it at 3200 K for 4.5 ps, cooled it to 1400 K in 9 ps and then to 100 K, and relaxed it. r²SCAN at 500 eV (PAW, Γ point, dipole correction) then relaxed it for up to 12 steps, towards 0.12 eV/Å. Atoms tagged 0 stayed where the potentials put them, and those tagged 2 moved as one body. The undoped stacks' and crystalline oxides' values were calculated beforehand in the DFT code, with the same PAW files. A threshold shift is the vacuum step of a blank, which is the same stack with a layer of HfO₂, less this stack's.", "check_against_measurements": "This method missed its check: for six elements, differences between mean shifts were 0.32 V off, where 0.25 was allowed and predicting no change gives 0.44. That supports a large change's direction, and not its size. The other quantities are unchecked. No measured shift was compared for V.", "limits": "There is no silicon channel, gate metal or fixed charge, and the layer was put at the interface by hand. The potentials have no explicit long-range electrostatics. PET-MAD's energies favour large dipoles more than r²SCAN's do, so it probably exaggerates differences between layers. The slab's free faces can set its gap. The melt's height is fixed by an assumed volume for each oxide, which the added thickness mostly repeats.", "note": "This is one small glass. Its step scatters from glass to glass by 0.6 to 1.2 V, depending on the layer, so only the mean of many is a prediction. A state's shares are as the DFT code divides it among the atoms, and another division would give other shares.", "zero_of_the_shifts": "The blank only adds HfO₂ to HfO₂, which should shift nothing, yet its vacuum step lies 0.26 ± 0.05 V from that of the stack with no layer, for an unknown cause. So the zero of these shifts is unsure by about that much, and those from the blank were mostly more negative than the measured ones.", "threshold_shift_of_all_cells_V": {"mean": -0.383, "standard_error": 0.068, "cells": 124, "mean_from_the_stack_with_no_layer": -0.123}, "r2SCAN": {"vacuum_step_hafnia_less_silica_eV": -1.013, "slab_gap_eV": 1.91, "highest_filled_state_shares": {"O": 0.95, "Si": 0.0, "Hf": 0.05, "V": 0.0, "Ta": 0.0}, "lowest_empty_state_shares": {"O": 0.26, "Si": 0.0, "Hf": 0.04, "V": 0.7, "Ta": 0.0}, "threshold_shift_V": -0.512, "largest_force_left_eV_per_angstrom": 0.091, "dopants": {"Ta": {"effective_coordination_number": 4.9, "oxygen_bond_angstrom": 1.945, "share_of_its_oxygens_on_Si": 0.11, "share_of_its_oxygens_on_Hf": 0.44}, "V": {"effective_coordination_number": 3.77, "oxygen_bond_angstrom": 1.707, "share_of_its_oxygens_on_Si": 0.26, "share_of_its_oxygens_on_Hf": 0.48}}, "Si_O_Si_bridges": 43, "oxygens_on_one_Si": 10, "O_O_bonds": 0}, "structure_from_the_learned_potentials": {"cell_angstrom": [10.5, 10.5, 30.0], "elements": "O Si Si O O O Si O O O O Si O Si Si O Si Si O O O Si Si O O O O O O O O O Si O O O Si Si O O O Si O O O O Si O Si O Si O O O O Si O O Si Si O O Si Si O O Si O Si O O O Hf O O Hf O O Hf O O O Hf Hf Hf O O Hf O O Hf O O Hf O O O Hf O O O O O O Hf Hf O O O O O O O O O O O Hf Hf O O O O O O Hf Hf O O Hf O O Hf Hf Hf O O O O Hf O Hf Hf Hf O V O V O O O V Ta V O O O O O O Ta O V O O O O O V O O O", "tags": "1101111001111010111110111011011110010100000000110000011001111100100100001221221122211221221112221111111221112112122212211121221222112222211112211111111111111111111111111111", "positions_angstrom": [[1.384, 2.372, 9.543], [1.766, 7.916, 9.385], [0.545, 3.571, 8.875], [9.573, 0.256, 10.74], [0.141, 4.639, 10.021], [4.035, 2.512, 13.887], [4.478, 2.938, 12.38], [4.433, 6.752, 5.288], [5.133, 9.379, 5.784], [8.505, 2.008, 12.353], [4.811, 5.476, 9.492], [10.175, 6.088, 10.611], [7.095, 3.004, 14.321], [8.955, 9.348, 6.924], [7.101, 1.889, 13.146], [5.259, 4.156, 5.344], [9.705, 9.622, 14.669], [9.796, 1.07, 12.145], [2.338, 7.687, 16.934], [4.886, 0.195, 10.339], [7.24, 5.149, 12.867], [8.358, 6.497, 8.178], [3.6, 9.913, 10.935], [5.856, 2.107, 12.118], [3.248, 2.671, 11.38], [4.256, 7.725, 7.725], [8.845, 6.477, 9.735], [1.951, 4.711, 12.655], [6.817, 6.023, 8.102], [4.74, 0.081, 15.366], [9.993, 0.075, 13.403], [6.972, 0.442, 13.816], [6.169, 0.202, 9.379], [9.848, 2.943, 7.9], [9.446, 10.3, 8.138], [4.176, 9.311, 12.314], [4.066, 5.213, 5.722], [1.887, 1.902, 11.013], [5.896, 3.523, 7.754], [5.955, 1.586, 5.829], [10.474, 4.151, 5.611], [6.244, 3.152, 6.208], [1.408, 8.662, 7.961], [2.59, 8.597, 5.721], [10.284, 9.016, 5.999], [8.441, 7.936, 7.498], [6.172, 5.243, 11.638], [0.606, 2.024, 12.006], [6.064, 0.06, 6.442], [7.864, 3.404, 6.022], [1.165, 8.214, 6.428], [2.559, 4.74, 5.274], [1.379, 4.453, 7.777], [7.41, 1.325, 9.389], [2.307, 0.353, 11.077], [1.242, 4.994, 6.226], [0.971, 6.608, 6.257], [2.421, 6.464, 9.141], [7.113, 4.632, 14.398], [8.562, 0.112, 9.49], [7.304, 9.509, 9.644], [6.814, 4.483, 10.302], [9.262, 3.897, 6.686], [3.867, 6.323, 8.515], [2.997, 8.714, 10.054], [5.434, 0.229, 7.942], [4.122, 8.143, 6.127], [0.557, 7.471, 10.378], [6.134, 4.733, 8.815], [9.126, 5.378, 7.328], [7.634, 10.082, 6.285], [3.843, 5.244, 7.321], [3.73, 2.344, 19.55], [5.487, 7.681, 22.909], [5.486, 10.404, 22.716], [0.395, 2.306, 19.467], [8.986, 7.68, 22.908], [7.238, 5.194, 24.67], [0.065, 7.279, 19.189], [7.062, 1.118, 20.963], [8.989, 10.404, 22.716], [0.236, 2.754, 24.72], [8.986, 3.902, 24.297], [8.862, 4.742, 20.698], [7.046, 2.394, 19.276], [3.736, 5.195, 24.671], [8.985, 2.43, 22.908], [3.324, 7.573, 19.061], [3.736, 8.003, 24.723], [7.236, 2.753, 24.726], [6.519, 9.45, 14.977], [9.462, 10.44, 16.105], [1.521, 8.653, 19.549], [8.988, 9.151, 24.299], [0.237, 8.003, 24.722], [0.237, 10.445, 24.673], [3.804, 1.022, 21.121], [2.01, 4.924, 20.624], [3.668, 6.416, 20.898], [5.114, 6.272, 18.693], [8.991, 3.007, 19.495], [9.415, 9.008, 18.687], [7.292, 6.773, 17.269], [0.236, 5.195, 24.671], [1.987, 3.901, 24.297], [4.951, 4.489, 16.977], [7.183, 6.216, 21.07], [0.408, 2.115, 17.426], [7.236, 10.444, 24.673], [3.881, 9.091, 20.28], [5.812, 5.044, 15.295], [8.988, 5.154, 22.713], [7.003, 3.786, 20.733], [1.987, 10.404, 22.716], [5.487, 5.155, 22.715], [5.487, 2.43, 22.91], [9.079, 5.838, 19.008], [5.487, 3.901, 24.298], [7.236, 6.566, 23.197], [3.769, 3.828, 20.952], [0.3, 3.863, 20.881], [0.145, 6.446, 21.029], [1.987, 2.429, 22.908], [5.231, 3.681, 18.9], [3.737, 2.754, 24.723], [3.736, 1.314, 23.199], [5.476, 5.163, 20.574], [7.237, 8.003, 24.725], [1.986, 5.155, 22.714], [1.987, 9.151, 24.298], [2.061, 3.491, 19.099], [6.55, 8.688, 19.576], [0.236, 6.565, 23.196], [5.488, 9.151, 24.299], [0.235, 1.315, 23.198], [1.986, 7.681, 22.906], [3.736, 10.445, 24.674], [0.434, 0.962, 20.972], [1.804, 6.172, 19.001], [2.088, 10.258, 20.608], [0.604, 8.829, 14.968], [7.236, 1.315, 23.199], [3.736, 6.566, 23.197], [5.581, 10.291, 20.576], [10.395, 4.569, 17.04], [4.084, 1.633, 15.405], [8.437, 5.169, 15.192], [4.709, 7.677, 12.77], [8.379, 8.742, 14.538], [5.575, 7.914, 14.269], [0.587, 3.584, 14.621], [0.678, 5.023, 13.492], [8.616, 5.279, 17.105], [6.203, 7.856, 18.134], [10.229, 7.121, 17.008], [5.775, 6.836, 11.602], [5.017, 2.537, 16.526], [10.08, 5.785, 12.233], [8.185, 0.905, 18.308], [7.391, 3.984, 17.566], [1.275, 3.383, 16.395], [2.981, 4.358, 16.665], [1.033, 7.441, 15.946], [7.085, 9.322, 16.992], [4.731, 8.427, 17.602], [2.486, 1.74, 15.924], [5.353, 1.086, 19.048], [3.413, 6.844, 13.063], [8.623, 10.003, 17.574], [1.187, 6.167, 14.768], [2.232, 0.996, 19.094], [4.854, 4.479, 12.196]]}, "structure_after_r2SCAN": {"cell_angstrom": [10.5, 10.5, 30.0], "elements": "O Si Si O O O Si O O O O Si O Si Si O Si Si O O O Si Si O O O O O O O O O Si O O O Si Si O O O Si O O O O Si O Si O Si O O O O Si O O Si Si O O Si Si O O Si O Si O O O Hf O O Hf O O Hf O O O Hf Hf Hf O O Hf O O Hf O O Hf O O O Hf O O O O O O Hf Hf O O O O O O O O O O O Hf Hf O O O O O O Hf Hf O O Hf O O Hf Hf Hf O O O O Hf O Hf Hf Hf O V O V O O O V Ta V O O O O O O Ta O V O O O O O V O O O", "tags": "1101111001111010111110111011011110010100000000110000011001111100100100001221221122211221221112221111111221112112122212211121221222112222211112211111111111111111111111111111", "positions_angstrom": [[1.407, 2.368, 9.486], [1.759, 7.943, 9.391], [0.545, 3.571, 8.875], [9.57, 0.403, 10.701], [0.136, 4.644, 10.015], [3.934, 2.678, 13.81], [4.432, 3.115, 12.327], [4.433, 6.752, 5.288], [5.133, 9.379, 5.784], [8.475, 2.254, 12.191], [4.806, 5.47, 9.49], [10.161, 6.098, 10.591], [7.111, 3.275, 14.172], [8.955, 9.348, 6.924], [7.09, 2.136, 13.023], [5.259, 4.156, 5.344], [9.665, 9.915, 14.61], [9.763, 1.302, 12.057], [2.282, 7.993, 16.806], [4.893, 0.2, 10.36], [7.225, 5.43, 12.726], [8.358, 6.497, 8.178], [3.566, 9.987, 10.959], [5.806, 2.292, 12.033], [3.231, 2.856, 11.289], [4.256, 7.725, 7.725], [8.826, 6.48, 9.734], [2.004, 4.92, 12.642], [6.817, 6.023, 8.102], [4.73, 0.354, 15.336], [9.939, 0.376, 13.357], [6.978, 0.698, 13.71], [6.164, 0.219, 9.381], [9.848, 2.943, 7.9], [9.446, 10.3, 8.138], [4.054, 9.377, 12.363], [4.066, 5.213, 5.722], [1.9, 2.018, 10.988], [5.896, 3.523, 7.754], [5.955, 1.586, 5.829], [10.474, 4.151, 5.611], [6.244, 3.152, 6.208], [1.408, 8.662, 7.961], [2.59, 8.597, 5.721], [10.284, 9.016, 5.999], [8.441, 7.936, 7.498], [6.113, 5.412, 11.542], [0.597, 2.224, 11.935], [6.064, 0.06, 6.442], [7.864, 3.404, 6.022], [1.165, 8.214, 6.428], [2.559, 4.74, 5.274], [1.379, 4.453, 7.777], [7.385, 1.362, 9.35], [2.331, 0.486, 11.152], [1.242, 4.994, 6.226], [0.971, 6.608, 6.257], [2.446, 6.5, 9.18], [7.105, 4.904, 14.246], [8.555, 0.17, 9.469], [7.318, 9.552, 9.666], [6.811, 4.54, 10.3], [9.262, 3.897, 6.686], [3.867, 6.323, 8.515], [2.924, 8.817, 10.07], [5.434, 0.229, 7.942], [4.122, 8.143, 6.127], [0.538, 7.479, 10.353], [6.134, 4.733, 8.815], [9.126, 5.378, 7.328], [7.634, 10.082, 6.285], [3.843, 5.244, 7.321], [3.53, 2.661, 19.306], [5.277, 8.011, 22.723], [5.276, 10.734, 22.53], [0.16, 2.618, 19.306], [8.777, 8.011, 22.722], [7.029, 5.525, 24.484], [-0.107, 7.629, 19.046], [6.864, 1.447, 20.779], [8.779, 10.734, 22.53], [0.026, 3.084, 24.534], [8.777, 4.232, 24.111], [8.668, 5.092, 20.52], [6.867, 2.715, 19.133], [3.526, 5.525, 24.485], [8.775, 2.76, 22.722], [3.161, 7.906, 18.892], [3.526, 8.333, 24.537], [7.026, 3.083, 24.54], [6.495, 9.732, 14.883], [9.426, 10.737, 16.037], [1.361, 8.979, 19.398], [8.778, 9.481, 24.113], [0.027, 8.333, 24.536], [0.028, 10.776, 24.487], [3.608, 1.373, 20.919], [1.806, 5.254, 20.42], [3.481, 6.735, 20.712], [5.002, 6.6, 18.557], [8.796, 3.39, 19.306], [9.249, 9.342, 18.617], [7.159, 7.108, 17.077], [0.026, 5.526, 24.485], [1.778, 4.231, 24.111], [4.972, 4.851, 16.82], [6.981, 6.537, 20.874], [0.23, 2.396, 17.278], [7.027, 10.774, 24.487], [3.701, 9.438, 20.087], [5.79, 5.331, 15.094], [8.779, 5.485, 22.527], [6.829, 4.101, 20.595], [1.778, 10.734, 22.53], [5.278, 5.485, 22.528], [5.278, 2.76, 22.724], [8.898, 6.21, 18.852], [5.278, 4.232, 24.112], [7.026, 6.896, 23.011], [3.522, 4.132, 20.706], [0.124, 4.18, 20.692], [-0.04, 6.764, 20.86], [1.778, 2.759, 22.722], [5.099, 3.991, 18.75], [3.527, 3.084, 24.537], [3.527, 1.645, 23.013], [5.297, 5.464, 20.407], [7.028, 8.333, 24.538], [1.776, 5.485, 22.528], [1.777, 9.481, 24.112], [1.823, 3.828, 18.782], [6.386, 9.008, 19.454], [0.026, 6.895, 23.01], [5.278, 9.481, 24.113], [0.026, 1.645, 23.012], [1.776, 8.011, 22.72], [3.527, 10.775, 24.488], [0.222, 1.276, 20.794], [1.624, 6.517, 18.829], [1.902, 10.598, 20.436], [0.588, 9.146, 14.86], [7.026, 1.645, 23.013], [3.526, 6.896, 23.01], [5.38, 10.623, 20.397], [10.312, 4.918, 16.97], [4.081, 1.918, 15.391], [8.422, 5.46, 15.04], [4.706, 7.787, 12.798], [8.363, 9.006, 14.484], [5.68, 8.12, 14.196], [0.664, 3.835, 14.653], [0.711, 5.192, 13.469], [8.521, 5.629, 16.946], [6.073, 8.144, 18.022], [10.141, 7.476, 16.86], [5.65, 6.994, 11.496], [5.111, 2.878, 16.348], [10.061, 5.827, 12.21], [8.084, 1.276, 18.18], [7.25, 4.372, 17.391], [1.252, 3.715, 16.484], [3.019, 4.692, 16.586], [0.974, 7.746, 15.819], [7.019, 9.66, 16.895], [4.639, 8.751, 17.451], [2.552, 2.073, 16.095], [5.161, 1.4, 18.857], [3.509, 6.898, 13.286], [8.524, 10.354, 17.477], [1.112, 6.462, 14.664], [2.022, 1.329, 18.931], [4.831, 4.652, 12.179]]}, "run_times": ["melt and quench of 2 cells with the learned potential PET-MAD, 64 runs (172 atoms): 4,335 to 5,712 s each on 4 vCPUs (AMD EPYC).", "r²SCAN relaxation, 128 runs (172 atoms): 114 to 1,247 s each on 16 vCPUs (AMD EPYC, Intel Xeon).", "HSE06 single point, 4 runs (172 atoms): 740 to 2,369 s each on 16 vCPUs (AMD EPYC, Intel Xeon)."]}